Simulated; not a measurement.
{"material": "amorphous Sb₅₂Sn₁₂Te₃₆", "nominal_atomic_percent": {"Sb": 52.0, "Sn": 12.0, "Te": 36.0}, "how_its_cells_were_made": "A learned potential (a NEP) cooled 6 melts of about 100 atoms (starting temperature 1200 K) at 0.7 to 6.3 K/ps, under 0.3 GPa, and another, PET-MAD, annealed them. VASP, in r²SCAN+rVV10 without spin, then relaxed each glass's atoms and volume at 0 K. The melts were cooled under a load, which was chosen to bring six trial glasses near their measured densities. So fast a quench leaves more disorder than a real glass has, and the composition may really crystallise or unmix.", "remarks": ["Some of these results are doubtful; see the notes after them."], "cell": "Number 3 of 5. One cell's values scatter about the glass's.", "atoms_in_the_cell": {"Sb": 52, "Sn": 12, "Te": 36}, "structure": {"method": "A learned potential's quench, last relaxed in r²SCAN+rVV10 by our DFT code.", "cubic_cell_side_angstrom": 14.949, "positions_angstrom": {"Sb": [[6.0, 13.45, 7.98], [10.84, 13.42, 1.18], [9.37, 0.66, 4.56], [14.83, 14.83, 1.4], [3.29, 13.75, 12.22], [12.66, 14.53, 3.21], [6.58, 8.76, 4.52], [2.82, 1.22, 8.4], [11.2, 2.01, 2.75], [11.22, 10.95, 14.25], [4.76, 5.1, 4.04], [7.27, 12.68, 14.52], [5.58, 1.49, 2.84], [5.05, 9.95, 10.08], [3.82, 10.83, 12.59], [8.71, 3.43, 5.04], [0.13, 1.04, 9.34], [7.13, 11.92, 10.17], [5.75, 3.71, 10.18], [13.6, 3.47, 8.68], [7.07, 7.97, 10.99], [8.75, 1.99, 0.66], [11.24, 5.73, 7.53], [6.23, 13.87, 12.11], [0.92, 10.59, 12.31], [5.32, 12.53, 3.55], [13.82, 0.04, 6.9], [13.76, 4.86, 11.17], [7.39, 3.74, 2.48], [2.18, 5.09, 14.33], [8.21, 14.48, 2.07], [6.05, 1.72, 14.01], [10.05, 13.36, 8.21], [0.32, 3.05, 0.62], [8.56, 8.65, 1.12], [11.58, 3.85, 4.97], [2.68, 6.2, 5.7], [6.54, 6.1, 13.71], [5.85, 3.81, 6.45], [12.96, 7.06, 9.46], [10.16, 6.1, 12.47], [5.73, 1.07, 5.64], [8.48, 10.21, 13.62], [7.28, 6.25, 8.59], [3.1, 2.99, 3.02], [11.72, 3.68, 12.79], [9.3, 8.07, 7.45], [4.69, 12.0, 0.74], [7.28, 10.21, 6.95], [11.09, 0.97, 7.33], [13.17, 14.22, 12.3], [14.85, 12.03, 6.75]], "Sn": [[12.69, 10.44, 10.19], [2.69, 1.42, 5.46], [8.96, 0.43, 11.44], [1.85, 4.0, 11.52], [10.63, 9.5, 4.49], [0.54, 8.72, 4.52], [3.15, 7.95, 13.56], [1.46, 12.5, 2.39], [12.28, 6.14, 3.19], [3.82, 10.5, 6.77], [2.26, 6.68, 2.07], [14.59, 6.87, 13.71]], "Te": [[4.54, 6.1, 11.22], [0.16, 12.26, 10.14], [9.18, 5.81, 0.19], [7.77, 10.92, 2.92], [8.68, 12.49, 5.87], [3.36, 13.42, 9.14], [11.0, 12.45, 11.64], [7.76, 3.21, 12.19], [3.54, 14.5, 0.16], [0.2, 5.85, 8.11], [12.12, 11.33, 7.41], [11.35, 0.51, 14.19], [11.56, 1.33, 10.21], [1.09, 9.42, 7.33], [12.86, 7.81, 5.51], [14.32, 12.72, 14.53], [12.76, 4.5, 0.34], [0.97, 8.0, 11.22], [3.71, 10.15, 3.83], [4.9, 4.13, 0.24], [0.15, 5.1, 3.26], [7.72, 0.68, 8.72], [9.71, 9.11, 10.09], [12.15, 8.21, 12.84], [0.31, 1.86, 12.94], [9.41, 4.45, 9.29], [0.94, 8.86, 0.57], [2.63, 13.59, 4.83], [8.94, 6.98, 4.38], [14.17, 11.33, 4.0], [4.73, 7.73, 7.02], [11.44, 8.99, 1.68], [14.68, 1.94, 5.09], [3.96, 1.92, 11.58], [5.45, 8.01, 0.58], [3.18, 4.2, 7.73]]}}, "density": {"method": "The volume that VASP's r²SCAN+rVV10 gave after the learned potential's quench.", "known_error": "It was about 4% under the measured density in 32 chalcogenide glasses and films.", "g_per_cm3": 6.14}, "thermal_conductivity": {"method": "Calculated by the harmonic theory of Allen and Feldman, in r²SCAN+rVV10 without spin, by our plane-wave PAW DFT code. That relaxed the cell's atoms again at its volume, to 0.003 eV/Å, and found its force constants by perturbation theory, at 300 eV and Γ. They were interpolated to 4×4×4 wavevectors. The long-ranged forces of the Born charges are left out in this cell, where the filled and empty levels at that k-point, which may be a defect's, lie within 0.5 eV, and the levels there are smeared by 0.05 eV. A mode's diffusivity sums its couplings to the others by the heat flux, and we gave that sum's delta function a Gaussian's standard deviation of 0.28 meV, which is four spacings of the lower half of the modes. The modes have Bose–Einstein statistics, and the structure is frozen at every temperature. Anharmonicity, the long free paths of sound waves, any electrons' heat and a film's interfaces are left out.", "known_error": "It usually reads low, and it failed its check on changes. For about 35 chalcogenide glasses and films at room temperature, it gave a median of about 0.75 of the measured value, and 0.6 to 1.15 for eight in ten. Most bulk selenides read about 0.7, as did Ge₂Sb₂Te₅, the best-measured film, while one laboratory's films and two Te-rich glasses mostly read high. It followed the changes among bulk Ge–Ga–Se glasses, but among like tellurides it did worse than assuming none. Other temperatures are unchecked, and many such glasses soften or crystallise below 600 K.", "at_300_k_w_per_m_k": 0.175, "along_x_y_and_z_at_300_k_w_per_m_k": [0.186, 0.171, 0.166], "by_temperature_w_per_m_k": {"100 K": 0.163, "150 K": 0.17, "200 K": 0.173, "250 K": 0.174, "300 K": 0.175, "400 K": 0.175, "500 K": 0.176, "600 K": 0.176}}, "notes_on_the_results": {"remarks": ["3 of the 6 melts showed Bragg peaks at first, and ended amorphous only when cooled again, faster.", "1 of the 6 melts ended with crystallites or stacked layers, and is left out."]}, "run_times": ["r²SCAN+rVV10 relaxation, perturbation theory and Allen–Feldman sums in our DFT code (100 atoms): 2,601 s on 16 vCPUs (AMD EPYC)."]}